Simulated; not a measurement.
{"formula": "K4PaNp3S8", "space_group": "R-3m", "property": "Bader charges", "method": {"name": "r²SCAN+rVV10, with Bader's analysis of the density", "program": "our DFT code", "known_error": "In our tests on over 100 crystals, our DFT code's and VASP's mean charges of an element differed by 0.01 e in the median, and by about 0.3 e at most, in perchlorates, where our DFT code's match a calculation with all the electrons."}, "notes": ["A Bader charge is not an oxidation state: in a salt it's usually smaller, and in an alloy it also counts how the atoms share the space.", "Our own script averages the atoms' charges, and gives any maximum of the density on a bond between two like atoms of a non-metal or metalloid to those atoms.", "Electrons between the atoms, as in an electride, count as an atom's unless the density has a maximum there.", "The values leave out spin–orbit coupling.", "The remaining notes are on the crystal's structure and ground state.", "Few compounds of Pa have been made, so a missing competing phase is likelier than usual.", "A partly filled 5f shell has several states in r²SCAN, and a calculation can end in one that is up to 0.1 eV per atom above the lowest, with another gap and another ranking of the magnetic orders.", "The ground state's moments on protactinium and neptunium are the spins alone, without the orbital moments that spin–orbit coupling brings. The real moments on protactinium and neptunium, and their order, may be quite different, or they may vanish.", "r²SCAN+rVV10 can give a metal moments that are too large, or that the real one lacks, and can choose the wrong order."], "caution": "The crystal's structure or ground state is in some doubt; see the notes after the results.", "values": {"mean_charges_e": {"K": 0.8, "Pa": 2.13, "Np": 1.81, "S": -1.34}, "mean_basin_volumes_Å3": {"K": 20.7, "Pa": 20.8, "Np": 21.5, "S": 32.0}}, "structure": {"cell": {"a": 8.185, "c": 21.942}, "sites": [["K", "3a", 0, 0, 0], ["K", "9e", 0.5, 0, 0], ["Pa", "3b", 0, 0, 0.5], ["Np", "9d", 0.5, 0, 0.5], ["S", "6c", 0, 0, 0.2369], ["S", "18h", 0.1634, 0.8366, 0.5698]], "relaxed_in": "r²SCAN+rVV10", "starting_structure": "a calculated one from the Alexandria database"}, "ground_state": {"method": "r²SCAN+rVV10", "program": "our DFT code", "energy_above_hull_meV_per_atom": 17, "magnetic_order": "ferromagnetic", "kind_of_order_is_decided_in_this_method": false}, "notes_on_the_results": {"notes": ["The remaining notes are on the crystal's structure and ground state.", "The magnetic order is undecided, since the lowest states are too close to rank with confidence.", "The ground state's Fermi level lies about 0.3 eV above a gap of about 0.5 eV, with 2 electrons between them for every 16 atoms. r²SCAN puts the filled 5f levels of protactinium and neptunium too high and the empty ones too low, which can close a gap, and then makes its magnetic order unreliable.", "Spin–orbit coupling takes the ground state's density of states at the Fermi level from 0.28 to 0.45 per eV per atom."]}, "run_times": {"this_property": ["Our DFT code, r²SCAN+rVV10 single point with Bader charges (16 atoms, 8×8×8 k-mesh, spin-polarised): 4.2 min on 16 vCPUs (Intel Xeon)."]}}